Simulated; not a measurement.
{"title": "Diffusion of Y through NbC, by Nb vacancies", "series": ["Guests in NbC, on the Nb site", "Y in conducting carbides, on a metal's site"], "method": "Plane-wave PAW DFT in our DFT code, in a neutral periodic cell of the ideal crystal, of fixed size, at 0 K, with no zero-point energy or spin–orbit coupling. The learned potential PET-OMat-S 1.0 proposed starting structures, and gives none of the values. r²SCAN relaxed them with quicker settings: a 2×2×2 k-mesh, a smearing of 0.2 eV, coarser grids, larger cores for a host's late metals, and plane waves that fade out around 390 eV. r²SCAN's energies are single points at those structures, on a 5×5×5 mesh (interpolated from a coarser one) with that cutoff at 390 eV and a search for lower electronic and magnetic states, and are extrapolated from a smearing of 0.1 eV to none. PBEsol, RPBE and optB86b-vdW gave single points on the coarse mesh, with spin only where r²SCAN has moments and with those structures stretched to each one's own lattice, and take r²SCAN's correction for the mesh.", "search": "The potential found 25 forms and tried 132 paths between them. r²SCAN then made 16 relaxations, screened the saddles that could matter by single points, and made 7 climbing-image elastic bands, from bent starts. No saddle's vibrations were calculated. The search allows one vacancy, within 5.8 Å of the guest, and at most one host atom on a wrong site, so it leaves out clusters of vacancies. This is diffusion through the perfect lattice, while in a real film grain boundaries are often much faster.", "definitions": "The migration barrier is the highest saddle of the lowest path found on which the guest can travel without end, over the defect's lowest form. The pair has to travel as a whole, so the vacancy must also get round the guest, or leave it and come back. A binding energy is positive where the two attract. The activation energies are the highest saddle over the lone guest on its site, with and without the cost of making the vacancy, and hold at low temperature while few guests are paired. But where a vacancy costs less than the binding energy, most guests on these sites are paired in equilibrium, so the one with equilibrium vacancies counts from the pair, and equals the migration barrier. Clusters aren't allowed for. A guest that prefers another sort of site has to pay that difference too. A removed host atom goes to a reservoir at either of two limits. Each is where the host meets that pure element (body-centred cubic Nb; diamond) or, if that comes first, where the other element's vacancies cost nothing. Each method has its own limits, which are named as in r²SCAN. These are outer bounds, which ignore antisites, the host's other compounds and any that the guest would form. A relaxation volume is by how much the defect would swell a free crystal, and directions are on the conventional cell's three axes.", "known_errors": "Against measurements, the main method's activation energies with equilibrium vacancies, taken at a pure element's chemical potential or midway between the two and not at these records' narrower limits, were 51% off on average (2.25 eV, and at worst 101% too high, for Mo in MoSi₂) for 10 cases in TiC, ZrC, NbC, NiAl, MoSi₂, TiSi₂, CoSi₂ and TiN, and 9 were too high. That misses our mark for the values. The other functionals erred alike. The cell's size and the search's limits explain a part. The rest, which wasn't tested, is probably that real samples are off stoichiometry, and diffuse by clusters of defects or along boundaries. So diffusion in a real film may be many decades faster. The barrier wasn't checked apart from the other terms. In tests, a final mesh 1.6 times as dense moved 9 barriers by 0.01 eV on average (0.4% of their size, and 0.03 eV at most), and 21 vacancies' formation energies by 0.03 eV on average (1.4% of their size, and 0.13 eV at most). Cells of twice the size moved 14 barriers by 0.09 eV on average (3.0% of their size, and 0.39 eV at most), and 12 vacancies' formation energies by 0.07 eV on average (2.3% of their size, and 0.29 eV at most). VASP in our DFT code's place moved 7 barriers by 0.01 eV on average (0.3% of their size, and 0.02 eV at most), and 4 vacancies' formation energies by 0.01 eV on average (0.3% of their size, and 0.02 eV at most). The search can miss a lower path or form. Of 53 routes that a test searched again, twice as hard and with other potentials, 4 ended with a saddle or a resting form over 0.1 eV lower, and 2 with one that much higher, by up to 23% of the barrier. Binding energies are less sure in proportion. The denser mesh moved 7 of them by 0.03 eV on average (9% of their size, and 0.06 eV at most), and the larger cells moved 10 by 0.04 eV (10%, and 0.14 eV at most).", "host": {"name": "NbC", "structure": "rock salt", "space_group": "Fm-3m (225)", "r²SCAN lattice constants, Å": [4.482, 4.482, 4.482], "r²SCAN bulk modulus, GPa": 311, "supercell": "128 sites, at least 12.68 Å from their images", "formation energy, eV per atom": {"r²SCAN": -0.69, "PBEsol": -0.63, "RPBE": -0.61, "optB86b-vdW": -0.65}, "r²SCAN mean Bader charges, e": {"Nb": 1.85, "C": -1.85}, "r²SCAN chemical potentials, in eV from the pure elements'": {"Nb-rich (where C vacancies cost nothing)": {"Nb": -1.32, "C": -0.06}, "C-rich": {"Nb": -1.38, "C": 0.0}}}, "values": {"migration barrier, eV": {"r²SCAN": 4.8, "PBEsol": 5.17, "RPBE": 4.69, "optB86b-vdW": 5.0}, "vacancy's formation energy, eV": {"against pure Nb": {"r²SCAN": 4.43, "PBEsol": 4.94, "RPBE": 4.22, "optB86b-vdW": 4.68}, "Nb-rich (where C vacancies cost nothing)": {"r²SCAN": 3.11, "optB86b-vdW": 3.5}, "C-rich": {"r²SCAN": 3.04, "optB86b-vdW": 3.38}}, "activation energy with equilibrium vacancies, eV": {"Nb-rich (where C vacancies cost nothing)": {"r²SCAN": 7.95, "optB86b-vdW": 8.56}, "C-rich": {"r²SCAN": 7.88, "optB86b-vdW": 8.44}}, "binding energy of the lowest pair, eV": {"r²SCAN": -0.04, "PBEsol": -0.06, "RPBE": -0.05, "optB86b-vdW": -0.06}, "activation energy at a fixed concentration of vacancies, eV": {"r²SCAN": 4.84, "PBEsol": 5.24, "RPBE": 4.74, "optB86b-vdW": 5.06}, "r²SCAN binding energy of a pair 5.49 Å apart, eV": -0.04, "the path's highest hop that moves the guest": {"in which": "the guest moves 3.03 Å", "its top over the lowest pair, eV": {"r²SCAN": 4.2, "PBEsol": 4.45, "RPBE": 4.09, "optB86b-vdW": 4.34}}, "directions": "That barrier is for travel in all three dimensions.", "agreement": "r²SCAN, PBEsol, RPBE and optB86b-vdW put the migration barrier from 4.69 to 5.17 eV, a spread of 10% of r²SCAN's value."}, "rates": {"about": "Each is log₁₀ of a rate in s⁻¹, as ν exp(−E/kT) with that functional's energy. ν is 5.2 THz, the frequency in a sine-shaped well of the limiting hop's r²SCAN height, length and mass. That leaves out the entropy and the number of equivalent hops, which can add two or more decades, and an error of 0.1 eV is 0.75 decades at 400 °C.", "one pair's passages over the highest saddle": {"100 °C": {"r²SCAN": -52.1, "PBEsol": -57.2, "RPBE": -50.6, "optB86b-vdW": -54.9}, "400 °C": {"r²SCAN": -23.2, "PBEsol": -26.0, "RPBE": -22.4, "optB86b-vdW": -24.7}, "800 °C": {"r²SCAN": -9.8, "PBEsol": -11.6, "RPBE": -9.3, "optB86b-vdW": -10.8}}}, "the lowest form, in r²SCAN": {"form": "The guest is on a site of Nb, 0.01 Å from its centre. Empty site: Nb (5.5 Å from the guest).", "guest's nearest atoms' distances, Å": {"C": [2.34, 2.34, 2.34, 2.34, 2.34, 2.34]}, "guest's Bader charge, e": 1.73, "guest's Bader volume, Å³": 11.3, "guest's moment, μB": 0.0, "relaxation volume, Å³": 4.0, "atoms around the guest (x y z from it, Å)": "C 0.01 0.01 2.34; C 2.34 0.01 -0.01; C 0.00 2.34 -0.01; C -0.01 -0.01 -2.34; C 0.00 -2.34 -0.01; C -2.34 0.00 -0.01; Nb -2.25 -0.01 2.27; Nb -0.01 -2.25 2.27; Nb -2.26 -2.26 0.01; Nb 0.01 2.26 -2.27; Nb 2.26 0.01 -2.27; Nb -2.27 2.26 -0.02; Nb 2.26 -2.27 -0.02; Nb 2.27 2.27 -0.05; Nb 2.24 0.05 2.30; Nb 0.05 2.24 2.30; Nb 0.00 -2.26 -2.28; Nb -2.26 0.00 -2.28"}, "the highest saddle, in r²SCAN": {"on a hop in which": "an atom of Nb moves 3.01 Å", "that atom's nearest atoms' distances, Å": {"C": [1.98, 1.98, 2.21, 2.23]}, "guest's nearest atoms' distances, Å": {"C": [2.31, 2.34, 2.34, 2.39, 2.39, 2.39]}, "guest's Bader charge, e": 1.76, "guest's Bader volume, Å³": 11.6, "guest's moment, μB": 0.0, "relaxation volume, Å³": 12.4, "atoms around the guest (x y z from it, Å)": "C 2.30 0.00 -0.21; C -0.09 2.34 -0.14; C -0.06 -2.34 -0.09; C -2.38 -0.01 -0.09; C 0.02 0.10 2.39; C -0.08 -0.03 -2.39; Nb -0.23 2.42 2.01; Nb 2.18 -2.28 -0.08; Nb 2.24 2.22 -0.17; Nb -2.31 -0.02 2.19; Nb 0.00 -2.32 2.17; Nb -2.30 -2.26 -0.08; Nb -0.05 2.22 -2.34; Nb 2.18 -0.02 -2.39; Nb -0.09 -2.26 -2.34; Nb -2.38 2.23 -0.16; Nb -2.33 -0.02 -2.35"}, "path": {"about": "Energies here are r²SCAN's with the quicker settings, over form A, which is the lowest with the final ones. These hops can be repeated without end, and each round advances the guest by 1.58 Å along [1 -1 0] on average.", "forms": {"A": {"energy, eV": 0.0, "form": "The guest is on a site of Nb, 0.01 Å from its centre. Empty site: Nb (5.5 Å from the guest)."}, "B": {"energy, eV": 0.22, "form": "The guest is on a site of Nb, 0.07 Å from its centre. Empty site: Nb (3.1 Å from the guest)."}}, "hops": [{"from": "A", "to": "B", "in which": "an atom of Nb moves 3.01 Å", "top, eV": 4.68}, {"from": "B", "to": "B", "in which": "the guest moves 3.03 Å", "top, eV": 4.15}, {"from": "B", "to": "A", "in which": "an atom of Nb moves 3.01 Å", "top, eV": 4.68}]}, "notes_on_the_results": {"doubts": ["In PBEsol and RPBE, unlike r²SCAN, this ideal crystal would gain by forming vacancies or its elements at any chemical potentials, so they have no values at the limits. In PBEsol that may come only from a slight distortion of the perfect supercell."]}, "run_times": ["r²SCAN relaxation of the perfect supercell, in our DFT code (128 atoms): 99 s on 16 vCPUs (AMD EPYC).", "r²SCAN single points at the full cutoff, on the fine mesh with a search for lower electronic states, and on the coarse mesh, in our DFT code, 2 runs (127 to 128 atoms): 658 to 736 s each on 16 vCPUs (AMD EPYC).", "single points in PBEsol, RPBE, optB86b-vdW, in our DFT code, 2 runs (127 to 128 atoms): 96 s each on 8 vCPUs (AMD EPYC).", "relaxations of a reference crystal or molecule in each functional, in our DFT code, 8 runs (1 to 8 atoms): 4 to 22 s each on 8 vCPUs (AMD EPYC, Intel Xeon).", "a search for forms and paths with the learned potential PET-OMat-S 1.0, which only proposes structures (127 atoms): 1,691 s on 8 vCPUs (AMD EPYC).", "a stretch of the search for the lowest path, which is many r²SCAN relaxations and elastic bands, in our DFT code (127 atoms): 182 s on one H100.", "r²SCAN single points at the full cutoff, on the fine mesh with a search for lower electronic states, and on the coarse mesh, in our DFT code, 4 runs (127 to 128 atoms): 28 to 32 s each on one H100.", "single points in PBEsol, RPBE, optB86b-vdW, in our DFT code, 2 runs (127 to 128 atoms): 10 to 19 s each on one H100.", "a search for single sites' forms with the learned potential PET-OMat-S 1.0, which only proposes structures, 2 runs (127 to 128 atoms): 65 to 439 s each on 4 vCPUs (AMD EPYC).", "r²SCAN relaxations of one site, in our DFT code, 2 runs (127 to 128 atoms): 180 to 807 s each on 8 vCPUs (AMD EPYC, AMD EPYC 9755)."]}